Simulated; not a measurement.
{"formula": "SrCaAu4Zn2", "space_group": "R-3m", "property": "Bader charges", "method": {"name": "r²SCAN, with Bader's analysis of the density", "program": "our DFT code", "known_error": "In our tests on over 100 crystals, our DFT code's and VASP's mean charges of an element differed by 0.01 e in the median, and by about 0.3 e at most, in perchlorates, where our DFT code's match a calculation with all the electrons."}, "notes": ["A Bader charge is not an oxidation state: in a salt it's usually smaller, and in an alloy it also counts how the atoms share the space.", "Our own script averages the atoms' charges, and gives any maximum of the density on a bond between two like atoms of a non-metal or metalloid to those atoms.", "Electrons between the atoms, as in an electride, count as an atom's unless the density has a maximum there.", "The values leave out spin–orbit coupling."], "structure": {"cell": {"a": 4.503, "c": 30.522}, "sites": [["Sr", "3a", 0, 0, 0], ["Ca", "3b", 0, 0, 0.5], ["Au", "6c", 0, 0, 0.1076], ["Au", "6c", 0, 0, 0.3991], ["Zn", "6c", 0, 0, 0.246]], "relaxed_in": "r²SCAN", "starting_structure": "a calculated one from the Alexandria database"}, "values": {"mean_charges_e": {"Sr": 1.44, "Ca": 1.46, "Au": -0.93, "Zn": 0.4}, "mean_basin_volumes_Å3": {"Sr": 19.7, "Ca": 14.2, "Au": 28.3, "Zn": 15.9}}, "ground_state": {"method": "r²SCAN", "program": "our DFT code", "energy_above_hull_meV_per_atom": 46, "magnetic_order": "none"}, "run_times": {"this_property": ["Our DFT code, r²SCAN single point with Bader charges (8 atoms, 578 k-points): 24 s on 4 vCPUs (AMD EPYC)."]}}